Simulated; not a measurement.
{"formula": "K3GdF6", "space_group": "P2_1/c", "property": "relaxed structure and ground state", "method": {"name": "AM05", "program": "VASP 6.6.1", "in_general": "The crystal is relaxed with density functional theory in VASP, a plane-wave PAW code, using AM05, a GGA functional, with spin. DFT starts from a learned potential's guess (PET-MAD or PET-OMat) where that lies near the starting structure, and from the starting structure too where the guess goes far. A few collinear magnetic orders are tried wherever a moment survives, and the relaxation keeps the starting symmetry unless such an order lowers it. All this is at 0 K, for perfectly ordered crystals, without zero-point energy, spin–orbit coupling, a Hubbard U or long-range dispersion forces. VASP gives the energies, forces and stresses, and our own optimiser moves the atoms and the cell, with the stress corrected for the finite cutoff."}, "caution": "Some of these results are doubtful; see the notes after them.", "values": {"volume_Å3_per_atom": 19.47, "density_g_per_cm3": 3.31, "band_gap_eV": 4.48, "least_direct_gap_eV": 5.4, "magnetic_order": "ferromagnetic", "net_spin_moment_μB_per_formula_unit": 7.0, "largest_atomic_spin_moment_μB": 6.77}, "structure": {"cell": {"a": 6.396, "b": 6.63, "c": 11.111, "beta": 124.28}, "sites": [["K", "2a", 0, 0, 0], ["K", "4e", 0.2234, 0.0496, 0.7412], ["Gd", "2d", 0.5, 0, 0.5], ["F", "4e", 0.1693, 0.1799, 0.4497], ["F", "4e", 0.2474, 0.7319, 0.4205], ["F", "4e", 0.3976, 0.0674, 0.2772]], "relaxed_in": "AM05", "starting_structure": "a calculated one from the Materials Project", "before_relaxation": {"space_group": "P2_1/c", "cell": {"a": 6.321, "b": 6.611, "c": 10.834, "beta": 124}, "sites": [["K", "2a", 0, 0, 0], ["K", "4e", 0.2217, 0.0571, 0.7424], ["Gd", "2d", 0.5, 0, 0.5], ["F", "4e", 0.1635, 0.1791, 0.448], ["F", "4e", 0.2471, 0.7288, 0.4207], ["F", "4e", 0.3966, 0.0674, 0.2717]]}}, "notes_on_the_results": {"notes": ["Relaxed K₃GdF₆: space group P2_1/c, 20 atoms in the primitive cell, 19.47 Å³ per atom, 3.31 g/cm³", "Neighbours: K1 has 6 F (2 at 2.58, 2 at 2.69 and 2 at 2.71 Å) [KF₆ octahedron, angles 83 to 97°]. K2 has 7 F at 2.66 to 3.18 Å [1 more F at 3.57 Å]. Gd has 6 F (2 at 2.21 and 4 at 2.22 Å) [GdF₆ octahedron]. F1 has 1 Gd at 2.21 Å and 4 K (2 at 2.58 to 2.67 and 2 at 3.10 to 3.18 Å). F2 has 1 Gd at 2.22 Å and 3 K (1 at 2.67, 1 at 2.69 and 1 at 2.88 Å). F3 has 1 Gd at 2.22 Å and 3 K (1 at 2.66 and 2 at 2.71 Å). The shortest K–K distance is 3.72 Å and K–Gd 3.82 Å.", "Elemental F couldn't be calculated in AM05, so there is no formation energy.", "Magnetism: undecided, since the lowest states are too close to rank with confidence. One has opposed spins and no net moment, and the results here are for another, which is ferromagnetic, with a net moment of 7.00 μB per formula unit (μ₀M = 0.419 T). The moments within atomic spheres, whose radii are about 0.4 of each atom's shortest bond and so grow with it, are Gd 6.77 μB.", "No state is clearly lower than this one, of those found from eight collinear starts. On the structure relaxed from parallel spins, rougher runs with fewer k-points give the states these energies in meV per Gd, by the share of Gd–Gd pairs that are opposed: all at 6.40 Å, half at 6.47 Å and all at 6.63 Å, −4.0; none at 6.40 Å, half at 6.47 Å and none at 6.63 Å, −0.2; parallel, 0; none at 6.40 Å, all at 6.47 Å and none at 6.63 Å, 0.0. With the full k-points, and relaxed only where that promised a gain, the best other state lies 0.4 meV per Gd lower. That is within these runs' error, and here parallel spins are shown. The list leaves out further states, from +0.1 up.", "Band gap (AM05): 4.48 eV, from the top of the valence bands at Γ in the majority spin to the bottom of the conduction bands at the zone-boundary point k = (0.5, 0, 0) in the other. The least direct gap within one spin is 5.40 eV, at the zone-boundary point k = (0.5, 0, 0). Here k is in the reciprocal axes of the conventional cell."]}, "run_times": {"this_calculation": ["VASP, AM05 single point, 17 runs (spin-polarised): from 56 s (20 atoms, 18 k-points, light settings) to 34 min (40 atoms, 32 k-points) on 32 vCPUs, summing to 1.7 h.", "The learned potential PET-OMat, finite-difference Hessian to precondition DFT's relaxation (20 atoms): 10 s on 4 vCPUs (AMD EPYC).", "VASP, AM05 relaxation (20 atoms, 18 k-points, spin-polarised, 3 steps): 4.0 min on 32 vCPUs (Intel Xeon).", "VASP, AM05 single point with band energies (20 atoms, 64 k-points, bands at 132 k-points, spin-polarised): 20 min on 32 vCPUs (AMD EPYC).", "Together these used 67 vCPU-hours."]}}